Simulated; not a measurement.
{"series": "A molecule breaks one of a surface atom's bonds (the etchant: HF; the proton's relay: none; the atom's end groups: (SH); the atom's bonds to the solid: 3; the kind of bond: one to the solid)", "what_changes": "the surface and its site, and where an atom has unlike bonds the one that breaks", "about": "These values are gathered from the members' own records, and the series may have further members that aren't given here. A pair of members is compared in the methods that have both. The methods disagree on it if two put it in opposite orders, each by more than any stated margin, and it's otherwise too close to tell if one is within that margin. Signs are counted likewise. A percentage is null where the mean size is within the margin. Agreement between methods doesn't show that they're right.", "quantities": [{"quantity": "the barrier from the lowest earlier minimum on the surface to the saddle, in eV", "methods_and_checks": [{"for": ["Ge(100)-(2×1), with one SH and one H on each dimer, and every SH on the same side of the row; site 2; (*Ge)₂(*GeH)Ge(SH); bond to *Ge (a back bond)"], "about": "Plane-wave PAW DFT on slabs in the DFT code, with no zero-point terms. A learned potential proposed the structures, r²SCAN+rVV10 converged them, and any other method is a single point on those. Where 17 saddles from the same search were set against experiments, mostly for small molecules on silicon and metals, r²SCAN+rVV10's energy from the gas was off by 0.38 eV on average (70% of their mean size), and too low in 16. Against seven measured activation energies of eliminations from silanes, halodisilanes and germanes in the gas, r²SCAN+rVV10 with zero-point terms was off by 0.18 eV on average (8%), and missed our mark on the changes between like reactions (0.28 eV off, or about 100% of their mean size). On those molecules ωB97M-V (7%) and CCSD(T) (5%) met our marks. The highest step of one atom's removal didn't predict the measured activation energies of eight whole etches of Si and SiO₂, and missed our mark. Three of those, all by halogens or their atoms, had a stage for which no path to a stable product was found, and the other five were off by 0.8 eV on average (about 80%). RPBE has no dispersion term, so can put a state that dispersion binds, as it does a large adsorbed molecule, far too high. The methods' agreement is therefore also counted without it."}, {"for": ["Ge(100)-(2×1), with one SH and one H on each dimer, and every SH on the same side of the row; site 2; (*Ge)₂(*GeH)Ge(SH); bond to *GeH (a dimer bond)"], "about": "Plane-wave PAW DFT on slabs in the DFT code, with no zero-point terms. A learned potential proposed the structures, r²SCAN+rVV10 converged them, and any other method is a single point on those. Where 17 saddles from the same search were set against experiments, mostly for small molecules on silicon and metals, r²SCAN+rVV10's energy from the gas was off by 0.38 eV on average (70% of their mean size), and too low in 16. Against seven measured activation energies of eliminations from silanes, halodisilanes and germanes in the gas, r²SCAN+rVV10 with zero-point terms was off by 0.18 eV on average (8%), and missed our mark on the changes between like reactions (0.28 eV off, or about 100% of their mean size). On those molecules ωB97M-V (7%) and CCSD(T) (5%) met our marks. The highest step of one atom's removal didn't predict the measured activation energies of eight whole etches of Si and SiO₂, and missed our mark. Three of those, all by halogens or their atoms, had a stage for which no path to a stable product was found, and the other five were off by 0.8 eV on average (about 80%). RPBE has no dispersion term, so can put a state that dispersion binds, as it does a large adsorbed molecule, far too high. The methods' agreement is therefore also counted without it. A value “on a cluster” is a hybrid's on the slab, corrected to the named method on a cluster that is cut from it, and so isn't independent of that hybrid's."}], "members": [{"member": "Ge(100)-(2×1), with one SH and one H on each dimer, and every SH on the same side of the row; site 2; (*Ge)₂(*GeH)Ge(SH); bond to *Ge (a back bond)", "note": "Its own record lists a doubt.", "r²SCAN+rVV10": 1.97, "HSE06-D3(BJ)": 2.1, "rev-vdW-DF2": 1.8, "RPBE": 1.91, "ωB97M-V": 2.14}, {"member": "Ge(100)-(2×1), with one SH and one H on each dimer, and every SH on the same side of the row; site 2; (*Ge)₂(*GeH)Ge(SH); bond to *GeH (a dimer bond)", "r²SCAN+rVV10": 1.63, "HSE06-D3(BJ)": 1.69, "rev-vdW-DF2": 1.44, "RPBE": 1.59, "ωB97M-V on a cluster": 1.75}], "agreement": {"margin": 0.03, "all methods but RPBE and ωB97M-V on a cluster": {"on_each_member's_sign": {"agree": 2, "disagree": 0}, "on_each_pair's_order": {"agree": 1, "disagree": 0}}, "all methods": {"on_each_member's_sign": {"agree": 2, "disagree": 0}, "on_each_pair's_order": {"agree": 1, "disagree": 0}}, "HSE06-D3(BJ) against r²SCAN+rVV10": {"on_each_member's_sign": {"agree": 2, "disagree": 0}, "on_each_pair's_order": {"agree": 1, "disagree": 0}, "mean_difference": 0.095, "mean_absolute_difference_as_percent_of_the_mean_size": 5.3, "mean_absolute_difference_in_changes_between_members_as_percent_of_their_mean_size": 20.6}, "rev-vdW-DF2 against r²SCAN+rVV10": {"on_each_member's_sign": {"agree": 2, "disagree": 0}, "on_each_pair's_order": {"agree": 1, "disagree": 0}, "mean_difference": -0.18, "mean_absolute_difference_as_percent_of_the_mean_size": 10.0, "mean_absolute_difference_in_changes_between_members_as_percent_of_their_mean_size": 5.9}, "RPBE against r²SCAN+rVV10": {"on_each_member's_sign": {"agree": 2, "disagree": 0}, "on_each_pair's_order": {"agree": 1, "disagree": 0}, "mean_difference": -0.05, "mean_absolute_difference_as_percent_of_the_mean_size": 2.8, "mean_absolute_difference_in_changes_between_members_as_percent_of_their_mean_size": 5.9}}}, {"quantity": "the largest rise on the whole way from the reactants to the products, any desorption included, in eV", "methods_and_checks": [{"for": ["Ge(100)-(2×1), with one SH and one H on each dimer, and every SH on the same side of the row; site 2; (*Ge)₂(*GeH)Ge(SH); bond to *Ge (a back bond)"], "about": "Plane-wave PAW DFT on slabs in the DFT code, with no zero-point terms. A learned potential proposed the structures, r²SCAN+rVV10 converged them, and any other method is a single point on those. Where 17 saddles from the same search were set against experiments, mostly for small molecules on silicon and metals, r²SCAN+rVV10's energy from the gas was off by 0.38 eV on average (70% of their mean size), and too low in 16. Against seven measured activation energies of eliminations from silanes, halodisilanes and germanes in the gas, r²SCAN+rVV10 with zero-point terms was off by 0.18 eV on average (8%), and missed our mark on the changes between like reactions (0.28 eV off, or about 100% of their mean size). On those molecules ωB97M-V (7%) and CCSD(T) (5%) met our marks. The highest step of one atom's removal didn't predict the measured activation energies of eight whole etches of Si and SiO₂, and missed our mark. Three of those, all by halogens or their atoms, had a stage for which no path to a stable product was found, and the other five were off by 0.8 eV on average (about 80%). RPBE has no dispersion term, so can put a state that dispersion binds, as it does a large adsorbed molecule, far too high. The methods' agreement is therefore also counted without it."}, {"for": ["Ge(100)-(2×1), with one SH and one H on each dimer, and every SH on the same side of the row; site 2; (*Ge)₂(*GeH)Ge(SH); bond to *GeH (a dimer bond)"], "about": "Plane-wave PAW DFT on slabs in the DFT code, with no zero-point terms. A learned potential proposed the structures, r²SCAN+rVV10 converged them, and any other method is a single point on those. Where 17 saddles from the same search were set against experiments, mostly for small molecules on silicon and metals, r²SCAN+rVV10's energy from the gas was off by 0.38 eV on average (70% of their mean size), and too low in 16. Against seven measured activation energies of eliminations from silanes, halodisilanes and germanes in the gas, r²SCAN+rVV10 with zero-point terms was off by 0.18 eV on average (8%), and missed our mark on the changes between like reactions (0.28 eV off, or about 100% of their mean size). On those molecules ωB97M-V (7%) and CCSD(T) (5%) met our marks. The highest step of one atom's removal didn't predict the measured activation energies of eight whole etches of Si and SiO₂, and missed our mark. Three of those, all by halogens or their atoms, had a stage for which no path to a stable product was found, and the other five were off by 0.8 eV on average (about 80%). RPBE has no dispersion term, so can put a state that dispersion binds, as it does a large adsorbed molecule, far too high. The methods' agreement is therefore also counted without it. A value “on a cluster” is a hybrid's on the slab, corrected to the named method on a cluster that is cut from it, and so isn't independent of that hybrid's."}], "members": [{"member": "Ge(100)-(2×1), with one SH and one H on each dimer, and every SH on the same side of the row; site 2; (*Ge)₂(*GeH)Ge(SH); bond to *Ge (a back bond)", "note": "Its own record lists a doubt.", "r²SCAN+rVV10": 1.97, "HSE06-D3(BJ)": 2.1, "rev-vdW-DF2": 1.8, "RPBE": 1.91, "ωB97M-V": 2.14}, {"member": "Ge(100)-(2×1), with one SH and one H on each dimer, and every SH on the same side of the row; site 2; (*Ge)₂(*GeH)Ge(SH); bond to *GeH (a dimer bond)", "r²SCAN+rVV10": 1.63, "HSE06-D3(BJ)": 1.69, "rev-vdW-DF2": 1.44, "RPBE": 1.59, "ωB97M-V on a cluster": 1.75}], "agreement": {"margin": 0.03, "all methods but RPBE and ωB97M-V on a cluster": {"on_each_member's_sign": {"agree": 2, "disagree": 0}, "on_each_pair's_order": {"agree": 1, "disagree": 0}}, "all methods": {"on_each_member's_sign": {"agree": 2, "disagree": 0}, "on_each_pair's_order": {"agree": 1, "disagree": 0}}, "HSE06-D3(BJ) against r²SCAN+rVV10": {"on_each_member's_sign": {"agree": 2, "disagree": 0}, "on_each_pair's_order": {"agree": 1, "disagree": 0}, "mean_difference": 0.095, "mean_absolute_difference_as_percent_of_the_mean_size": 5.3, "mean_absolute_difference_in_changes_between_members_as_percent_of_their_mean_size": 20.6}, "rev-vdW-DF2 against r²SCAN+rVV10": {"on_each_member's_sign": {"agree": 2, "disagree": 0}, "on_each_pair's_order": {"agree": 1, "disagree": 0}, "mean_difference": -0.18, "mean_absolute_difference_as_percent_of_the_mean_size": 10.0, "mean_absolute_difference_in_changes_between_members_as_percent_of_their_mean_size": 5.9}, "RPBE against r²SCAN+rVV10": {"on_each_member's_sign": {"agree": 2, "disagree": 0}, "on_each_pair's_order": {"agree": 1, "disagree": 0}, "mean_difference": -0.05, "mean_absolute_difference_as_percent_of_the_mean_size": 2.8, "mean_absolute_difference_in_changes_between_members_as_percent_of_their_mean_size": 5.9}}}, {"quantity": "the saddle's energy from the gas, in eV", "methods_and_checks": [{"for": ["Ge(100)-(2×1), with one SH and one H on each dimer, and every SH on the same side of the row; site 2; (*Ge)₂(*GeH)Ge(SH); bond to *Ge (a back bond)"], "about": "Plane-wave PAW DFT on slabs in the DFT code, with no zero-point terms. A learned potential proposed the structures, r²SCAN+rVV10 converged them, and any other method is a single point on those. Where 17 saddles from the same search were set against experiments, mostly for small molecules on silicon and metals, r²SCAN+rVV10's energy from the gas was off by 0.38 eV on average (70% of their mean size), and too low in 16. Against seven measured activation energies of eliminations from silanes, halodisilanes and germanes in the gas, r²SCAN+rVV10 with zero-point terms was off by 0.18 eV on average (8%), and missed our mark on the changes between like reactions (0.28 eV off, or about 100% of their mean size). On those molecules ωB97M-V (7%) and CCSD(T) (5%) met our marks. The highest step of one atom's removal didn't predict the measured activation energies of eight whole etches of Si and SiO₂, and missed our mark. Three of those, all by halogens or their atoms, had a stage for which no path to a stable product was found, and the other five were off by 0.8 eV on average (about 80%). RPBE has no dispersion term, so can put a state that dispersion binds, as it does a large adsorbed molecule, far too high. The methods' agreement is therefore also counted without it."}, {"for": ["Ge(100)-(2×1), with one SH and one H on each dimer, and every SH on the same side of the row; site 2; (*Ge)₂(*GeH)Ge(SH); bond to *GeH (a dimer bond)"], "about": "Plane-wave PAW DFT on slabs in the DFT code, with no zero-point terms. A learned potential proposed the structures, r²SCAN+rVV10 converged them, and any other method is a single point on those. Where 17 saddles from the same search were set against experiments, mostly for small molecules on silicon and metals, r²SCAN+rVV10's energy from the gas was off by 0.38 eV on average (70% of their mean size), and too low in 16. Against seven measured activation energies of eliminations from silanes, halodisilanes and germanes in the gas, r²SCAN+rVV10 with zero-point terms was off by 0.18 eV on average (8%), and missed our mark on the changes between like reactions (0.28 eV off, or about 100% of their mean size). On those molecules ωB97M-V (7%) and CCSD(T) (5%) met our marks. The highest step of one atom's removal didn't predict the measured activation energies of eight whole etches of Si and SiO₂, and missed our mark. Three of those, all by halogens or their atoms, had a stage for which no path to a stable product was found, and the other five were off by 0.8 eV on average (about 80%). RPBE has no dispersion term, so can put a state that dispersion binds, as it does a large adsorbed molecule, far too high. The methods' agreement is therefore also counted without it. A value “on a cluster” is a hybrid's on the slab, corrected to the named method on a cluster that is cut from it, and so isn't independent of that hybrid's."}], "members": [{"member": "Ge(100)-(2×1), with one SH and one H on each dimer, and every SH on the same side of the row; site 2; (*Ge)₂(*GeH)Ge(SH); bond to *Ge (a back bond)", "note": "Its own record lists a doubt.", "r²SCAN+rVV10": 1.45, "HSE06-D3(BJ)": 1.67, "rev-vdW-DF2": 1.35, "RPBE": 1.79, "ωB97M-V": 1.68}, {"member": "Ge(100)-(2×1), with one SH and one H on each dimer, and every SH on the same side of the row; site 2; (*Ge)₂(*GeH)Ge(SH); bond to *GeH (a dimer bond)", "r²SCAN+rVV10": 1.08, "HSE06-D3(BJ)": 1.23, "rev-vdW-DF2": 0.96, "RPBE": 1.44, "ωB97M-V on a cluster": 1.27}], "agreement": {"margin": 0.03, "all methods but RPBE and ωB97M-V on a cluster": {"on_each_member's_sign": {"agree": 2, "disagree": 0}, "on_each_pair's_order": {"agree": 1, "disagree": 0}}, "all methods": {"on_each_member's_sign": {"agree": 2, "disagree": 0}, "on_each_pair's_order": {"agree": 1, "disagree": 0}}, "HSE06-D3(BJ) against r²SCAN+rVV10": {"on_each_member's_sign": {"agree": 2, "disagree": 0}, "on_each_pair's_order": {"agree": 1, "disagree": 0}, "mean_difference": 0.185, "mean_absolute_difference_as_percent_of_the_mean_size": 14.6, "mean_absolute_difference_in_changes_between_members_as_percent_of_their_mean_size": 18.9}, "rev-vdW-DF2 against r²SCAN+rVV10": {"on_each_member's_sign": {"agree": 2, "disagree": 0}, "on_each_pair's_order": {"agree": 1, "disagree": 0}, "mean_difference": -0.11, "mean_absolute_difference_as_percent_of_the_mean_size": 8.7, "mean_absolute_difference_in_changes_between_members_as_percent_of_their_mean_size": 5.4}, "RPBE against r²SCAN+rVV10": {"on_each_member's_sign": {"agree": 2, "disagree": 0}, "on_each_pair's_order": {"agree": 1, "disagree": 0}, "mean_difference": 0.35, "mean_absolute_difference_as_percent_of_the_mean_size": 27.7, "mean_absolute_difference_in_changes_between_members_as_percent_of_their_mean_size": 5.4}}}, {"quantity": "the adsorption energy, in eV", "methods_and_checks": [{"for": ["Ge(100)-(2×1), with one SH and one H on each dimer, and every SH on the same side of the row; site 2; (*Ge)₂(*GeH)Ge(SH); bond to *Ge (a back bond)"], "about": "Plane-wave PAW DFT on slabs in the DFT code, with no zero-point terms. A learned potential proposed the structures, r²SCAN+rVV10 converged them, and any other method is a single point on those. Where 17 saddles from the same search were set against experiments, mostly for small molecules on silicon and metals, r²SCAN+rVV10's energy from the gas was off by 0.38 eV on average (70% of their mean size), and too low in 16. Against seven measured activation energies of eliminations from silanes, halodisilanes and germanes in the gas, r²SCAN+rVV10 with zero-point terms was off by 0.18 eV on average (8%), and missed our mark on the changes between like reactions (0.28 eV off, or about 100% of their mean size). On those molecules ωB97M-V (7%) and CCSD(T) (5%) met our marks. The highest step of one atom's removal didn't predict the measured activation energies of eight whole etches of Si and SiO₂, and missed our mark. Three of those, all by halogens or their atoms, had a stage for which no path to a stable product was found, and the other five were off by 0.8 eV on average (about 80%). RPBE has no dispersion term, so can put a state that dispersion binds, as it does a large adsorbed molecule, far too high. The methods' agreement is therefore also counted without it."}, {"for": ["Ge(100)-(2×1), with one SH and one H on each dimer, and every SH on the same side of the row; site 2; (*Ge)₂(*GeH)Ge(SH); bond to *GeH (a dimer bond)"], "about": "Plane-wave PAW DFT on slabs in the DFT code, with no zero-point terms. A learned potential proposed the structures, r²SCAN+rVV10 converged them, and any other method is a single point on those. Where 17 saddles from the same search were set against experiments, mostly for small molecules on silicon and metals, r²SCAN+rVV10's energy from the gas was off by 0.38 eV on average (70% of their mean size), and too low in 16. Against seven measured activation energies of eliminations from silanes, halodisilanes and germanes in the gas, r²SCAN+rVV10 with zero-point terms was off by 0.18 eV on average (8%), and missed our mark on the changes between like reactions (0.28 eV off, or about 100% of their mean size). On those molecules ωB97M-V (7%) and CCSD(T) (5%) met our marks. The highest step of one atom's removal didn't predict the measured activation energies of eight whole etches of Si and SiO₂, and missed our mark. Three of those, all by halogens or their atoms, had a stage for which no path to a stable product was found, and the other five were off by 0.8 eV on average (about 80%). RPBE has no dispersion term, so can put a state that dispersion binds, as it does a large adsorbed molecule, far too high. The methods' agreement is therefore also counted without it. A value “on a cluster” is a hybrid's on the slab, corrected to the named method on a cluster that is cut from it, and so isn't independent of that hybrid's."}], "members": [{"member": "Ge(100)-(2×1), with one SH and one H on each dimer, and every SH on the same side of the row; site 2; (*Ge)₂(*GeH)Ge(SH); bond to *Ge (a back bond)", "note": "Its own record lists a doubt.", "r²SCAN+rVV10": -0.53, "HSE06-D3(BJ)": -0.43, "rev-vdW-DF2": -0.45, "RPBE": -0.12, "ωB97M-V": -0.47}, {"member": "Ge(100)-(2×1), with one SH and one H on each dimer, and every SH on the same side of the row; site 2; (*Ge)₂(*GeH)Ge(SH); bond to *GeH (a dimer bond)", "r²SCAN+rVV10": -0.55, "HSE06-D3(BJ)": -0.46, "rev-vdW-DF2": -0.48, "RPBE": -0.14, "ωB97M-V on a cluster": -0.48}], "agreement": {"margin": 0.03, "all methods but RPBE and ωB97M-V on a cluster": {"on_each_member's_sign": {"agree": 2, "disagree": 0}, "on_each_pair's_order": {"agree": 0, "disagree": 0, "too_close_to_tell": 1}}, "all methods": {"on_each_member's_sign": {"agree": 2, "disagree": 0}, "on_each_pair's_order": {"agree": 0, "disagree": 0, "too_close_to_tell": 1}}, "HSE06-D3(BJ) against r²SCAN+rVV10": {"on_each_member's_sign": {"agree": 2, "disagree": 0}, "on_each_pair's_order": {"agree": 0, "disagree": 0, "too_close_to_tell": 1}, "mean_difference": 0.095, "mean_absolute_difference_as_percent_of_the_mean_size": 17.6, "mean_absolute_difference_in_changes_between_members_as_percent_of_their_mean_size": null}, "rev-vdW-DF2 against r²SCAN+rVV10": {"on_each_member's_sign": {"agree": 2, "disagree": 0}, "on_each_pair's_order": {"agree": 0, "disagree": 0, "too_close_to_tell": 1}, "mean_difference": 0.075, "mean_absolute_difference_as_percent_of_the_mean_size": 13.9, "mean_absolute_difference_in_changes_between_members_as_percent_of_their_mean_size": null}, "RPBE against r²SCAN+rVV10": {"on_each_member's_sign": {"agree": 2, "disagree": 0}, "on_each_pair's_order": {"agree": 0, "disagree": 0, "too_close_to_tell": 1}, "mean_difference": 0.41, "mean_absolute_difference_as_percent_of_the_mean_size": 75.9, "mean_absolute_difference_in_changes_between_members_as_percent_of_their_mean_size": null}}}, {"quantity": "the reaction energy, in eV", "methods_and_checks": [{"for": ["Ge(100)-(2×1), with one SH and one H on each dimer, and every SH on the same side of the row; site 2; (*Ge)₂(*GeH)Ge(SH); bond to *Ge (a back bond)"], "about": "Plane-wave PAW DFT on slabs in the DFT code, with no zero-point terms. A learned potential proposed the structures, r²SCAN+rVV10 converged them, and any other method is a single point on those. Where 17 saddles from the same search were set against experiments, mostly for small molecules on silicon and metals, r²SCAN+rVV10's energy from the gas was off by 0.38 eV on average (70% of their mean size), and too low in 16. Against seven measured activation energies of eliminations from silanes, halodisilanes and germanes in the gas, r²SCAN+rVV10 with zero-point terms was off by 0.18 eV on average (8%), and missed our mark on the changes between like reactions (0.28 eV off, or about 100% of their mean size). On those molecules ωB97M-V (7%) and CCSD(T) (5%) met our marks. The highest step of one atom's removal didn't predict the measured activation energies of eight whole etches of Si and SiO₂, and missed our mark. Three of those, all by halogens or their atoms, had a stage for which no path to a stable product was found, and the other five were off by 0.8 eV on average (about 80%). RPBE has no dispersion term, so can put a state that dispersion binds, as it does a large adsorbed molecule, far too high. The methods' agreement is therefore also counted without it."}, {"for": ["Ge(100)-(2×1), with one SH and one H on each dimer, and every SH on the same side of the row; site 2; (*Ge)₂(*GeH)Ge(SH); bond to *GeH (a dimer bond)"], "about": "Plane-wave PAW DFT on slabs in the DFT code, with no zero-point terms. A learned potential proposed the structures, r²SCAN+rVV10 converged them, and any other method is a single point on those. Where 17 saddles from the same search were set against experiments, mostly for small molecules on silicon and metals, r²SCAN+rVV10's energy from the gas was off by 0.38 eV on average (70% of their mean size), and too low in 16. Against seven measured activation energies of eliminations from silanes, halodisilanes and germanes in the gas, r²SCAN+rVV10 with zero-point terms was off by 0.18 eV on average (8%), and missed our mark on the changes between like reactions (0.28 eV off, or about 100% of their mean size). On those molecules ωB97M-V (7%) and CCSD(T) (5%) met our marks. The highest step of one atom's removal didn't predict the measured activation energies of eight whole etches of Si and SiO₂, and missed our mark. Three of those, all by halogens or their atoms, had a stage for which no path to a stable product was found, and the other five were off by 0.8 eV on average (about 80%). RPBE has no dispersion term, so can put a state that dispersion binds, as it does a large adsorbed molecule, far too high. The methods' agreement is therefore also counted without it. A value “on a cluster” is a hybrid's on the slab, corrected to the named method on a cluster that is cut from it, and so isn't independent of that hybrid's."}], "members": [{"member": "Ge(100)-(2×1), with one SH and one H on each dimer, and every SH on the same side of the row; site 2; (*Ge)₂(*GeH)Ge(SH); bond to *Ge (a back bond)", "note": "Its own record lists a doubt. It's to the lowest product found, which is at another bond or site than the path. The path's own is +0.37 eV in r²SCAN+rVV10.", "r²SCAN+rVV10": 0.13, "HSE06-D3(BJ)": 0.38, "rev-vdW-DF2": 0.23, "RPBE": 0.66, "ωB97M-V": 0.2}, {"member": "Ge(100)-(2×1), with one SH and one H on each dimer, and every SH on the same side of the row; site 2; (*Ge)₂(*GeH)Ge(SH); bond to *GeH (a dimer bond)", "r²SCAN+rVV10": -0.42, "HSE06-D3(BJ)": -0.24, "rev-vdW-DF2": -0.26, "RPBE": 0.19, "ωB97M-V on a cluster": -0.43}], "agreement": {"margin": 0.03, "all methods but RPBE and ωB97M-V on a cluster": {"on_each_member's_sign": {"agree": 2, "disagree": 0}, "on_each_pair's_order": {"agree": 1, "disagree": 0}}, "all methods": {"on_each_member's_sign": {"agree": 1, "disagree": 1}, "on_each_pair's_order": {"agree": 1, "disagree": 0}}, "HSE06-D3(BJ) against r²SCAN+rVV10": {"on_each_member's_sign": {"agree": 2, "disagree": 0}, "on_each_pair's_order": {"agree": 1, "disagree": 0}, "mean_difference": 0.215, "mean_absolute_difference_as_percent_of_the_mean_size": 78.2, "mean_absolute_difference_in_changes_between_members_as_percent_of_their_mean_size": 12.7}, "rev-vdW-DF2 against r²SCAN+rVV10": {"on_each_member's_sign": {"agree": 2, "disagree": 0}, "on_each_pair's_order": {"agree": 1, "disagree": 0}, "mean_difference": 0.13, "mean_absolute_difference_as_percent_of_the_mean_size": 47.3, "mean_absolute_difference_in_changes_between_members_as_percent_of_their_mean_size": 10.9}, "RPBE against r²SCAN+rVV10": {"on_each_member's_sign": {"agree": 1, "disagree": 1}, "on_each_pair's_order": {"agree": 1, "disagree": 0}, "mean_difference": 0.57, "mean_absolute_difference_as_percent_of_the_mean_size": 207.3, "mean_absolute_difference_in_changes_between_members_as_percent_of_their_mean_size": 14.5}}}]}